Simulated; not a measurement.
{"formula": "BiSbO4", "space_group": "C2/c", "property": "the optical frequencies, with the atoms that move in each", "method": {"name": "lattice dynamics at Γ, starting from the crystal as relaxed in r²SCAN+D3", "program": "our DFT code", "run_in": "r²SCAN+D3", "as_run": ["Our DFT code calculated the vibrations at Γ by perturbation theory in r²SCAN+D3, for the relaxed crystal."], "in_general": "The harmonic frequencies at the zone centre of the primitive cell are calculated in the ground state's own method and magnetic order, for a metal or an insulator. They leave out the longitudinal shift, anharmonicity and the rest of the zone, so they can't show that a crystal is stable. Against 15 or more crystals' measurements, r²SCAN's and HSE06's highest frequency was typically 2 or 3% off, more if soft. Our DFT code gives the force constants, or VASP the forces on displaced atoms, from which our own scripts take them. The scripts impose the crystal's symmetry and the acoustic sum rule, and find the modes."}, "notes": ["Our DFT code calculated the vibrations at Γ by perturbation theory in r²SCAN+D3, for the relaxed crystal."], "structure": {"cell": {"a": 12.012, "b": 4.904, "c": 5.464, "beta": 105.6}, "sites": [["Bi", "4e", 0, 0.2411, 0.25], ["Sb", "4c", 0.25, 0.25, 0], ["O", "8f", 0.096, 0.093, 0.962], ["O", "8f", 0.1875, 0.4524, 0.6748]], "relaxed_in": "r²SCAN+D3", "starting_structure": "a measured one from the Crystallography Open Database"}, "values": {"lowest_optical_vibration_at_Γ_in_cm⁻¹": 59, "highest_vibration_at_Γ_without_the_longitudinal_shift_in_cm⁻¹": 779}, "notes_on_the_results": {"notes": ["Optical vibrations at Γ in cm⁻¹, each with the element that has the largest share of its kinetic energy: 59 (99% Bi), 78 (44% Bi), 124 (46% Sb), 142 (62% Bi), 142 (99% Bi), 156 (43% O), 166 (64% O), 202 (66% O), 212 (83% Sb), 228 (99% O), 257 (80% O), 258 (99% O), 265 (76% O), 275 (80% Sb), 286 (68% Sb), 320 (99% O), 335 (91% O), 378 (89% O), 399 (99% O), 407 (82% O), 425 (100% O), 426 (59% O), 454 (100% O), 475 (100% O), 520 (93% O), 583 (100% O), 611 (100% O), 630 (95% O), 643 (93% O), 673 (95% O), 708 (95% O), 734 (100% O), 779 (100% O). In a polar crystal these are the transverse frequencies.", "Each element's frequency in cm⁻¹, if one of its atoms moved in every primitive cell, all in step, with the other atoms held, as a root mean square over sites and directions: Bi 125, Sb 270 and O 477. The root mean square of all the frequencies at Γ, with the three acoustic ones as zero, is 408 cm⁻¹."]}, "run_times": {"this_calculation": ["Our DFT code, r²SCAN+D3 DFPT Γ-point phonons with their ground state (12 atoms, 60 k-points): 13 s on 16 vCPUs (AMD EPYC)."]}}